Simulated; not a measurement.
{"formula": "Hf2ZrInB", "space_group": "P4/mmm", "property": "plasma frequency and Fermi velocity", "method": {"name": "r²SCAN", "program": "The DFT code and BoltzTraP2 26.3.1", "known_error": "In our tests on 28 metals, its plasma frequencies missed the measured ones by 13% in the median and were mostly too high, most of all in the magnets Fe and FeSn, at 1.7 and 2.6 times the measured."}, "notes": ["BoltzTraP2 interpolated the bands from 200 irreducible k-points. The sums over the Fermi surface are at 300 K, without spin–orbit coupling. The plasma frequency is Drude's, unscreened. All electrons are taken to have one mean free path λ, which isn't calculated. Correlations that make electrons heavier are left out."], "values": {"plasma_frequency_eV": 3.58, "rms_fermi_velocity_1e5_m_per_s": 4.41, "resistivity_times_mean_free_path_1e-16_ohm_m2": 17.2, "lowest_plasma_frequency_eV": 3.57, "highest_plasma_frequency_eV": 3.61, "resistivity_times_mean_free_path_along_best_axis_1e-16_ohm_m2": 17.0, "resistivity_times_mean_free_path_along_worst_axis_1e-16_ohm_m2": 17.5}, "structure": {"cell": {"a": 4.589, "c": 4.649}, "sites": [["Hf", "2e", 0, 0.5, 0.5], ["Zr", "1a", 0, 0, 0], ["In", "1c", 0.5, 0.5, 0], ["B", "1b", 0, 0, 0.5]], "relaxed_in": "r²SCAN", "starting_structure": "a calculated one from the Alexandria database"}, "ground_state": {"method": "r²SCAN", "program": "dft", "energy_above_hull_meV_per_atom": 34, "magnetic_order": "none"}, "notes_on_the_results": {"notes": ["The plasma frequency is 3.57 eV in the ab plane and 3.61 along c, with a root mean square of 3.58. On their own k-mesh, these sums have 0.49 states per eV and atom at the Fermi level.", "The resistivity times λ is 17.0 × 10⁻¹⁶ Ω m² in the ab plane and 17.5 along c, with a harmonic mean of 17.2."]}, "run_times": {"this_property": ["r²SCAN single point with band energies, 3 runs (5 atoms, 432 k-points): from 9 s (bands at 80 k-points) to 16 s (bands at 320 k-points) on 4 vCPUs (AMD EPYC), summing to 37 s.", "BoltzTraP2, band interpolation and Boltzmann transport, 2 runs (5 atoms, 2 bands): 2 s (80 irreducible k-points) and 2 s (200 irreducible k-points) on 4 vCPUs (AMD EPYC).", "Together these used 2.7 vCPU-minutes."]}}